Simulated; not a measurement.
{"formula": "MnH2C6O4S", "space_group": "C2/c", "property": "dielectric response", "method": {"name": "r²SCAN+rVV10 finite displacements for the vibrations and the Born charges, by forces and Berry phases, and HSE06 perturbation theory for the electronic permittivity, at 0 K, in its magnetic order and averaged over that order's domains", "program": "dft", "known_error": "In our tests of this method on magnetic insulators in which HSE06 gave a value, most of them with a U, the electronic permittivity was typically 5% from the measured one (12 crystals, whose mean errors reached 10%), and the static one typically 7% (15, many measured at room temperature, whose mean errors reached 21%), but no tested crystal was molecular or hydrogen-bonded or was made of layers or chains."}, "notes": ["Perturbation theory here doesn't take r²SCAN with spin, so the electronic permittivity is HSE06's, on the same structure.", "Harmonic stretches of bonds to H lie several per cent above the real ones.", "Any group that turns in the real crystal, and would add to the static permittivity, is held here in one orientation.", "The indices and the reflectance, at normal incidence, hold well below the gap and above the vibrations, and the polarisability is by Clausius and Mossotti's relation. A single permittivity is a mean over directions, and the single index and the reflectance follow from the mean electronic permittivity. The principal indices are listed lowest first, and the birefringence is their spread.", "Tensors have x along a and y in the plane of a and b, and a Born tensor is that of the atom at its site's listed position, with a row for each direction of the field. An element's sites are numbered in the structure's order.", "The listed frequencies are harmonic, at Γ and transverse, with each degenerate set given once. Stability away from Γ wasn't calculated.", "The remaining notes are on the crystal's structure and ground state.", "Without a U, the gap in r²SCAN+rVV10 of a compound with moments on an open d shell can be several times too narrow.", "r²SCAN+rVV10 can choose the wrong magnetic order, or give one to a crystal that really has none."], "structure": {"cell": {"a": 4.562, "b": 26.264, "c": 6.033, "beta": 110.16}, "sites": [["Mn", "4e", 0, 0.2228, 0.25], ["H", "8f", 0.2246, 0.4277, 0.9668], ["C", "8f", 0.071, 0.369, 0.1611], ["C", "8f", 0.1227, 0.4173, 0.0976], ["C", "8f", 0.1399, 0.3248, 0.0345], ["O", "8f", 0.0236, 0.2842, 0.4881], ["O", "8f", 0.1518, 0.1696, 0.0547], ["S", "4e", 0, 0.4624, 0.25]], "relaxed_in": "r²SCAN+rVV10", "starting_structure": "a measured one from the Crystallography Open Database"}, "values": {"static_permittivity": 4.63, "electronic_permittivity": 3.0, "ionic_permittivity": 1.63, "refractive_index": 1.73, "principal_refractive_indices": [1.528, 1.78, 1.872], "birefringence": 0.344, "reflectance_below_the_gap": 0.072, "electronic_polarisability_Å3_per_formula_unit": 16.2, "static_permittivity_tensor": [[5.22, 0, -0.11], [0, 4.28, 0], [-0.11, 0, 4.4]], "electronic_permittivity_tensor": [[2.9, 0, -0.39], [0, 3.51, 0], [-0.39, 0, 2.61]], "born_charges_e": [{"site": "Mn", "mean": 2.42, "tensor": [[2.57, 0, -0.26], [0, 2.15, 0], [-0.07, 0, 2.55]]}, {"site": "H", "mean": 0.16, "tensor": [[0.13, 0.01, 0.09], [-0.08, 0.17, -0.02], [0.12, -0.03, 0.17]]}, {"site": "C1", "mean": -0.33, "tensor": [[-0.08, 0.29, 0.1], [0.26, -0.88, -0.15], [0.07, -0.4, -0.04]]}, {"site": "C2", "mean": 0.0, "tensor": [[-0.16, -0.29, -0.08], [-0.27, 0.35, 0.37], [-0.08, 0.28, -0.2]]}, {"site": "C3", "mean": 2.04, "tensor": [[2.73, 0.65, -0.86], [0.22, 2.4, 0.7], [-0.82, 0.7, 1.01]]}, {"site": "O1", "mean": -1.54, "tensor": [[-1.51, 0.85, -0.09], [0.53, -2.03, 0.18], [-0.03, 0.09, -1.07]]}, {"site": "O2", "mean": -1.51, "tensor": [[-2.41, 0.19, 0.92], [0.03, -0.98, -0.3], [0.73, -0.36, -1.14]]}, {"site": "S", "mean": -0.07, "tensor": [[0.03, 0, 0.09], [0, -0.22, 0], [0.12, 0, -0.02]]}], "infrared_active_frequencies_cm-1": [35, 93, 151, 158, 181, 192, 207, 209, 251, 294, 306, 359, 378, 443, 469, 498, 627, 637, 684, 739, 750, 771, 833, 835, 844, 876, 884, 1068, 1151, 1168, 1355, 1355, 1425, 1460, 1512, 1555, 1567, 3238, 3240], "permittivity_that_each_adds": [0.12, 0.08, 0.0, 0.31, 0.0, 0.48, 0.0, 0.02, 0.08, 0.08, 0.06, 0.03, 0.02, 0.04, 0.0, 0.0, 0.0, 0.01, 0.0, 0.01, 0.01, 0.03, 0.01, 0.0, 0.0, 0.0, 0.01, 0.0, 0.0, 0.0, 0.04, 0.01, 0.01, 0.03, 0.06, 0.06, 0.0, 0.0, 0.0], "other_optical_frequencies_cm-1": [42, 70, 92, 141, 148, 164, 174, 186, 199, 211, 225, 235, 269, 303, 324, 402, 446, 469, 499, 628, 636, 680, 740, 757, 771, 833, 836, 847, 877, 888, 1071, 1149, 1169, 1370, 1374, 1428, 1484, 1508, 1551, 1553, 3239, 3240], "highest_polar_longitudinal_frequency_cm-1": 3240}, "ground_state": {"method": "r²SCAN+rVV10", "program": "dft", "energy_above_hull_meV_per_atom": 200, "magnetic_order": "antiferromagnetic"}, "notes_on_the_results": {"notes": ["Light that passes straight through the layers has indices of 1.528 and 1.780, which differ by 0.252.", "For a field straight across the layers the static permittivity is 4.28. Of the 1.63 that the ions add to the mean permittivity, 0.48 comes from the vibration at 192 cm⁻¹ (kinetic energy 53% Mn and 42% O) and 0.31 from that at 158 cm⁻¹ (47% Mn, 22% O and 21% C). The lowest vibration that adds 0.1 or more is at 35 cm⁻¹ (58% S, 15% C, 14% O and 12% Mn), and adds 0.12. The polar vibrations' mean frequency, weighted by what each adds and taken over inverse squares, is 109 cm⁻¹.", "The lowest optical vibration's kinetic energy is 58% S, 15% C, 14% O and 12% Mn, and the highest one's 91% H.", "The structure's symmetry forbids piezoelectricity.", "For comparison, the crystal was relaxed again and calculated wholly in PBEsol, with a U of 3.9 eV on Mn, without dispersion forces. Its volume there is 6.1% larger. Its gap on the k-mesh is then 3.01 eV. That gives a mean electronic permittivity of 3.05 and a static one of 4.91, with the lowest vibration at 32 cm⁻¹. That relaxation, and any run in PBEsol with phonons or Berry phases, count in this record's times, but not in its values."]}, "run_times": {"this_property": ["r²SCAN+rVV10 finite-difference Γ-point phonons with their ground state (56 atoms, 24 k-points, spin-polarised): 85 min on 16 vCPUs (AMD EPYC).", "r²SCAN+rVV10 single point with Berry-phase polarisation, 85 runs (56 atoms, 60 k-points, spin-polarised): 48 s to 1.9 min each on 16 vCPUs, summing to 2.3 h.", "HSE06 single point (56 atoms, 6 k-points, spin-polarised): 82 s on 16 vCPUs (AMD EPYC).", "HSE06 DFPT permittivity and Born charges with their ground state (56 atoms, 6 k-points, further k-points of its own for the field's response, spin-polarised): 9.8 min on 32 vCPUs (AMD EPYC).", "PBEsol+U single point (56 atoms, 18 k-points, spin-polarised): 18 s on 16 vCPUs (AMD EPYC).", "PBEsol+U relaxation, 2 runs (56 atoms, spin-polarised): 42 s (18 k-points, 11 steps) and 51 s (72 k-points, 2 steps) on 16 vCPUs (AMD EPYC).", "PBEsol+U single point with band energies, 3 runs (56 atoms, 72 k-points, spin-polarised): from 48 s (bands at 15 k-points) to 83 s (bands at 46 k-points) on 16 vCPUs (AMD EPYC), summing to 3.4 min.", "PBEsol+U DFPT Γ-point phonons, permittivity and Born charges with their ground state (56 atoms, 18 k-points, further k-points of its own for the field's response, spin-polarised): 5.6 min on 16 vCPUs (AMD EPYC).", "Together these used 67 vCPU-hours."]}}